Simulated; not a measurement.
{"reaction": "[Sc(H₂PO₄)(H₂O)₅]²⁺ + H₂PO₄⁻ ⇌ [Sc(H₂PO₄)₂(H₂O)₄]⁺ + H₂O", "what": "Binding of H₂PO₄⁻, to give Sc(III) with 2 × phosphate, at a net charge of +1", "ligand": {"name": "phosphate", "as_a_neutral_molecule": "H₃PO₄", "SMILES_without_its_movable_protons,_and_with_its_donors_numbered": "[O-:1]P([O-:2])([O-:3])=[O:4]"}, "about": "An equilibrium in water at 25 °C and infinite dilution, of the sort that decides what wet etches, cleans and polishes dissolve and keep in solution. A complex here has one central atom, and is given in its lowest form found, with whatever number of bound waters that has. Ions and ligands are crossed to fill series, so many of these species would really precipitate, polymerise or react further, or form too slowly to be seen, and none of that is considered.", "series": ["Binding of H₂PO₄⁻, to give M(III) with 2 × phosphate, at a net charge of +1", "Binding of L, with a charge of −1, to give Sc(III) with 2 × L, at a net charge of +1", "Binding of H₂PO₄⁻, to give Sc(III) with n × phosphate, at a net charge of +3 − n"], "method": {"solvent": "There are two models of the water, both inside a continuum. The fuller one gives each solute 12 explicit outer waters, beyond any that are bound to its centre. The other has no outer waters. The continuum has no hydrogen bonds, and hydrates small or highly charged ions too weakly, so without outer waters a reaction that neutralises charge is often too favourable by many powers of ten.", "structures": "The learned potential OrbMol-v2, with a cheap continuum and corrections from DFT, searched the number of bound waters, the donors, the protons' places, the shape and the conformation. The lowest forms were then relaxed in B3LYP-D4 by PySCF, in C-PCM water with SMD's radii, with def2-SVP on H to F, def2-TZVP on heavier atoms (less the main groups' f functions), and diffuse functions on N, chalcogens and halogens. They were ranked by their free energy in ωB97M-V, the main method, less 8 kJ/mol for each bound water, which is our estimate of its gain from outer waters. The lowest was given outer waters, as were any close second and any likely form with one or two more bound waters, which may last only among outer ones. The lowest of those was then taken, by that method and the potential's vibrations, or by DFT's own where those were in doubt. It's used in every method. The model with no outer waters uses the form from which that cluster was begun, which needn't be its own lowest. Except under its clusters, a species is described below as it is with no outer waters.", "outer_waters": "The learned potential searched about 250 arrangements of the outer waters on that form, and B3LYP-D4 relaxed the whole of the likeliest cluster in which the solute keeps its protons and ligands. Its vibrations are from one-sided differences of DFT's forces, less the potential's estimate of their anharmonic error. A solute X has the chemical potential of X(H₂O)₁₂, less that of (H₂O)₁₂ at a twelfth of the liquid's concentration. One minimum so stands for the liquid's many arrangements. Bound waters may come off as it relaxes, which leaves more than 12 outer ones, and those further ones are subtracted at water's own chemical potential. The solute's conformation isn't searched again among the waters, so it may keep an inner hydrogen bond that they would really open. A free ligand, or an ion with only water's ligands, usually has the mean of two or three independent searches. Any CCSD(T) value with outer waters is ωB97M-V's, plus what CCSD(T) changes in the reaction without them, in which each proton is for this counted as H₃O⁺ less H₂O. There is none if a species has another form among the waters.", "free_energies": "All methods share the terms for nuclear motion: a rigid rotor with B3LYP-D4's unscaled harmonic vibrations, from differences of its forces, with Grimme's free-rotor entropy for modes under about 100 cm⁻¹. Small imaginary wavenumbers, which waters' nearly free turns often give, count as real. The terms include the spin's multiplicity and the symmetry number, which for a complex and its clusters is that of its donors on the nearest ideal polyhedron, halved if it's chiral and its ligand isn't. A linear complex has the whole molecule's, if that is larger. Other forms, conformers and orbital degeneracy aren't counted. Solutes are at 1 mol/L, and water is the pure liquid.", "energies": "Final energies are single points by PySCF, in the def2-TZVPD basis with density fitting, in SMD's continuum of water at 25 °C, with SMD18's radii for Br and I and at least 2 Å for each metal. Elements past Kr have def2's scalar-relativistic core potentials, and there is no other relativity, no spin–orbit coupling and no counterpoise correction. The second continuum is C-PCM, with 1.2 times the van der Waals radii (1.32 Å for H, and at least 2.4 Å for metals) and no surface tensions. The values in a vacuum are on the same structures. There most ions with two or more negative charges don't bind their last electrons, which only the basis holds in.", "water": "With outer waters, a water molecule's chemical potential is the step from (H₂O)₁₂ to (H₂O)₁₃, by the means of about 16 searches of each. Without them, it's that of one molecule in the continuum, at 55.34 mol/L.", "properties": "Charges, spins and Wiberg's bond orders are of ωB97M-V's orbitals in SMD, in intrinsic atomic orbitals that are built on the free atoms' Hartree–Fock orbitals. The frontier levels are that calculation's too, where the lowest empty one is often a diffuse state, and the dipole is about the centre of mass.", "tests": "Of 464 species that were searched again with twice the starts, 13 came out over 14 kJ/mol lower with outer waters, which is 2.5 powers of ten in a constant, and 13 as much higher. The largest fall was 25 kJ/mol. Of 925 searches of outer waters on ions that had several, 1 ended over 25 kJ/mol above their middle one, or the lower of two. Such a stray is left out, but wouldn't be noticed in a complex with a ligand, which nearly always has only one. In 189 reactions with no outer waters, ωB97M-V/def2-QZVPPD was 2.9 kJ/mol from the main method on average (4.2% of their free energies' mean size). In 189 reactions with no outer waters, ωB97M-V by Psi4 was 0.9 kJ/mol from the main method on average (1.3% of their free energies' mean size).", "runs": "The runs below include those on rival forms, whose warnings needn't apply to the forms that are used."}, "results": [{"model": "with 12 outer waters", "equation": "[Sc(H₂PO₄)(H₂O)₅]²⁺ + H₂PO₄⁻ ⇌ [Sc(H₂PO₄)₂(H₂O)₄]⁺ + H₂O", "known_error": "Against 553 binding constants that were measured, or follow from measured constants, ωB97M-V's values with 12 outer waters were 2.5 powers of ten off on average (50% of their mean size), with a mean error of +1.8. The other methods' average misses were: PBE0-D3(BJ) 3.3, r²SCAN-D4 2.9, CCSD(T) 2.5 (on 131). Between like-charged cases that differ only in the ion or the ligand, the 2741 changes were off by 67% of their measured mean size, and 92% of the 1754 of a power of ten or more had the right sign. Within one oxidation state, the 2708 changes were off by 67% of their measured mean size, and 92% of the 1736 of a power of ten or more had the right sign. The check of ωB97M-V, whose marks were 2 powers of ten, 50% and 85%, was missed. For the 270 with a ligand that we class, like this one, as binding by one donor, the mean error was +0.3, with a standard deviation of 1.9. For the 137 with this case's charges, the mean error was +1.3, with a standard deviation of 2.0. For the 7 with this ion, the mean error was +0.7, with a standard deviation of 2.4. For the 30 with this ligand, the mean error was −0.5, with a standard deviation of 2.0.", "scatter": "Independent searches of one solute's outer waters scatter by about 6 kJ/mol, which here is a standard deviation of about 1.5 in the value.", "log₁₀ K of binding": {"ωB97M-V": 3.6, "PBE0-D3(BJ)": 4.2, "r²SCAN-D4": 2.4}, "agreement": "The 3 methods agree in sign, and span 1.8, or 50% of ωB97M-V's value. They share the structures and the model of the water, whose errors aren't in that spread."}, {"model": "with no outer waters", "equation": "[Sc(H₂PO₄)(H₂O)₅]²⁺ + H₂PO₄⁻ ⇌ [Sc(H₂PO₄)₂(H₂O)₄]⁺ + H₂O", "known_error": "Against 553 binding constants that were measured, or follow from measured constants, ωB97M-V's values with no outer waters were 9.3 powers of ten off on average (185% of their mean size), with a mean error of +9.3. The other methods' average misses were: PBE0-D3(BJ) 10.0, r²SCAN-D4 10.1, LC-ωPBE-D3(BJ) 10.4, CCSD(T) 9.1 (on 188). Between like-charged cases that differ only in the ion or the ligand, the 2741 changes were off by 121% of their measured mean size, and 93% of the 1754 of a power of ten or more had the right sign. Within one oxidation state, the 2708 changes were off by 120% of their measured mean size, and 93% of the 1736 of a power of ten or more had the right sign. The check of ωB97M-V, whose marks were 2 powers of ten, 50% and 85%, was missed. For the 270 with a ligand that we class, like this one, as binding by one donor, the mean error was +6.9, with a standard deviation of 5.1. For the 137 with this case's charges, the mean error was +7.7, with a standard deviation of 4.2. For the 7 with this ion, the mean error was +13.3, with a standard deviation of 3.9. For the 30 with this ligand, the mean error was +6.5, with a standard deviation of 3.8.", "log₁₀ K of binding": {"ωB97M-V": 9.7, "PBE0-D3(BJ)": 10.7, "r²SCAN-D4": 10.7, "LC-ωPBE-D3(BJ)": 10.4}, "agreement": "The 4 methods agree in sign, and span 1.0, or 10% of ωB97M-V's value. They share the structures and the model of the water, whose errors aren't in that spread.", "in_another_continuum": {"ωB97M-V in C-PCM": 15.7}}], "free_energy's_parts_kJ_per_mol": {"ωB97M-V energy in a vacuum": -818.6, "ωB97M-V SMD solvation": 735.2, "B3LYP-D4 nuclear motion, with spin and symmetry": 28.2, "total with no outer waters": -55.2, "ωB97M-V change to the model with outer waters": 34.5, "total with 12 outer waters": -20.7}, "species": [{"species": "[Sc(H₂PO₄)(H₂O)₅]²⁺", "spin": "singlet", "coordination_number": 6, "shape": "octahedral", "opposite_each_other": ["H₂O and H₂O", "H₂O and H₂O", "H₂O and phosphoryl O of H₂PO₄"], "bonds_to_the_centre": [{"donor": "phosphoryl O of H₂PO₄", "B3LYP-D4_lengths_Å": [2.003], "ωB97M-V_bond_orders": [0.61]}, {"donor": "H₂O", "B3LYP-D4_lengths_Å": [2.141, 2.145, 2.146, 2.15, 2.158], "ωB97M-V_bond_orders": [0.39, 0.38, 0.38, 0.38, 0.36]}], "ωB97M-V_charges_e": {"Sc": 1.51, "H₂PO₄": -0.53, "H₂O, on average": 0.2}, "the_ligands'_movable_protons_are_on": {"phosphoryl O": 2}, "most_positive_proton": {"on": "O", "ωB97M-V_charge_e": 0.451, "B3LYP-D4_bond_length_Å": 0.972}, "ωB97M-V_levels_eV": {"highest filled": -11.307, "lowest empty": 0.321}, "ωB97M-V_dipole_D": 21.85, "ωB97M-V_SMD_solvation_energy_kJ_per_mol": -964.6, "B3LYP-D4_zero_point_energy_kJ_per_mol": 416.3, "symmetry_number": 4, "searched": {"relaxations by the learned potential": 220, "constitutions ranked by DFT": 27, "forms that DFT began to relax": 9}, "other_forms": [{"form": "[Sc(H₂PO₄)(H₂O)₆]²⁺", "spin": "singlet", "shape": "capped trigonal prismatic", "donors": {"phosphoryl O of H₂PO₄": 1, "H₂O": 6}, "the_ligands'_movable_protons_are_on": {"phosphoryl O": 2}, "free_energy_above_it_with_no_outer_waters_kJ_per_mol": {"ωB97M-V": 9.0, "PBE0-D3(BJ)": 14.4, "r²SCAN-D4": 5.2, "LC-ωPBE-D3(BJ)": 17.1}}, {"form": "[Sc(H₂PO₄)(H₂O)₇]²⁺", "spin": "singlet", "shape": "dodecahedral", "donors": {"phosphoryl O of H₂PO₄": 1, "H₂O": 7}, "the_ligands'_movable_protons_are_on": {"phosphoryl O": 2}, "free_energy_above_it_with_no_outer_waters_kJ_per_mol": {"ωB97M-V": 20.4, "PBE0-D3(BJ)": 31.7, "r²SCAN-D4": 15.4, "LC-ωPBE-D3(BJ)": 34.6}}], "forms_compared_with_outer_waters": {"about": "Each is from its own search, and as DFT left it. Their free energies are by ωB97M-V and the learned potential's vibrations, and are unsure by about 10 kJ/mol. ", "forms": [{"form": "[Sc(H₂PO₄)(H₂O)₅]²⁺", "spin": "singlet", "shape": "octahedral", "donors": {"phosphoryl O of H₂PO₄": 1, "H₂O": 5}, "the_ligands'_movable_protons_are_on": {"phosphoryl O": 2}, "free_energy_kJ_per_mol": 0}, {"form": "[Sc(H₂PO₄)(H₂O)₇]²⁺", "spin": "singlet", "shape": "square antiprismatic", "donors": {"phosphoryl O of H₂PO₄": 1, "H₂O": 7}, "the_ligands'_movable_protons_are_on": {"phosphoryl O": 2}, "free_energy_kJ_per_mol": 2}, {"form": "[Sc(H₂PO₄)(H₂O)₆]²⁺", "spin": "singlet", "shape": "capped trigonal prismatic", "donors": {"phosphoryl O of H₂PO₄": 1, "H₂O": 6}, "the_ligands'_movable_protons_are_on": {"phosphoryl O": 2}, "free_energy_kJ_per_mol": 21}, {"form": "[Sc(H₂PO₄)(H₂O)₇]²⁺", "spin": "singlet", "shape": "dodecahedral", "donors": {"phosphoryl O of H₂PO₄": 1, "H₂O": 7}, "the_ligands'_movable_protons_are_on": {"phosphoryl O": 2}, "free_energy_kJ_per_mol": 26}]}, "its_clusters_with_outer_waters": [{"hydrogen_bonds_given_to_the_outer_waters": 11, "hydrogen_bonds_taken_from_them": 4, "ωB97M-V_charge_on_them_e": 0.76, "B3LYP-D4_bonds_to_the_centre_Å": {"phosphoryl O of H₂PO₄": [2.009], "H₂O": [2.114, 2.142, 2.144, 2.145, 2.188]}, "ωB97M-V_chemical_potential_less_that_with_no_outer_waters_kJ_per_mol": -56.3}]}, {"species": "H₂PO₄⁻", "spin": "singlet", "the_ligands'_movable_protons_are_on": {"phosphoryl O": 2}, "most_positive_proton": {"on": "O", "ωB97M-V_charge_e": 0.425, "B3LYP-D4_bond_length_Å": 0.972}, "ωB97M-V_most_negative_donor's_charge_e": -1.15, "ωB97M-V_levels_eV": {"highest filled": -10.237, "lowest empty": 0.925}, "ωB97M-V_dipole_D": 7.3, "ωB97M-V_SMD_solvation_energy_kJ_per_mol": -314.3, "B3LYP-D4_zero_point_energy_kJ_per_mol": 95.9, "symmetry_number": 1, "searched": {"relaxations by the learned potential": 176, "constitutions ranked by DFT": 1, "forms that DFT began to relax": 2}, "its_clusters_with_outer_waters": [{"hydrogen_bonds_given_to_the_outer_waters": 2, "hydrogen_bonds_taken_from_them": 7, "ωB97M-V_charge_on_them_e": -0.21, "ωB97M-V_chemical_potential_less_that_with_no_outer_waters_kJ_per_mol": -25.5}, {"hydrogen_bonds_given_to_the_outer_waters": 2, "hydrogen_bonds_taken_from_them": 8, "ωB97M-V_charge_on_them_e": -0.24, "ωB97M-V_chemical_potential_less_that_with_no_outer_waters_kJ_per_mol": -30.9}, {"hydrogen_bonds_given_to_the_outer_waters": 2, "hydrogen_bonds_taken_from_them": 6, "ωB97M-V_charge_on_them_e": -0.21, "ωB97M-V_chemical_potential_less_that_with_no_outer_waters_kJ_per_mol": -27.9}]}, {"species": "[Sc(H₂PO₄)₂(H₂O)₄]⁺", "spin": "singlet", "coordination_number": 6, "shape": "octahedral", "opposite_each_other": ["H₂O and H₂O", "H₂O and phosphoryl O of H₂PO₄", "H₂O and phosphoryl O of H₂PO₄"], "bonds_to_the_centre": [{"donor": "phosphoryl O of H₂PO₄", "B3LYP-D4_lengths_Å": [2.018, 2.026], "ωB97M-V_bond_orders": [0.59, 0.56]}, {"donor": "H₂O", "B3LYP-D4_lengths_Å": [2.155, 2.165, 2.172, 2.192], "ωB97M-V_bond_orders": [0.38, 0.36, 0.35, 0.33]}], "ωB97M-V_charges_e": {"Sc": 1.44, "H₂PO₄, on average": -0.59, "H₂O, on average": 0.18}, "the_ligands'_movable_protons_are_on": {"phosphoryl O": 4}, "most_positive_proton": {"on": "O", "ωB97M-V_charge_e": 0.448, "B3LYP-D4_bond_length_Å": 0.972}, "ωB97M-V_levels_eV": {"highest filled": -10.909, "lowest empty": 0.363}, "ωB97M-V_dipole_D": 31.86, "ωB97M-V_SMD_solvation_energy_kJ_per_mol": -512.9, "B3LYP-D4_zero_point_energy_kJ_per_mol": 455.4, "symmetry_number": 2, "searched": {"relaxations by the learned potential": 308, "constitutions ranked by DFT": 32, "forms that DFT began to relax": 9}, "other_forms": [{"form": "[Sc(H₂PO₄)₂(H₂O)₅]⁺", "spin": "singlet", "shape": "capped trigonal prismatic", "donors": {"phosphoryl O of H₂PO₄": 2, "H₂O": 5}, "the_ligands'_movable_protons_are_on": {"phosphoryl O": 4}, "free_energy_above_it_with_no_outer_waters_kJ_per_mol": {"ωB97M-V": 7.3, "PBE0-D3(BJ)": 12.8, "r²SCAN-D4": 3.5, "LC-ωPBE-D3(BJ)": 14.8}}, {"form": "[Sc(H₂PO₄)₂(H₂O)₄]⁺", "spin": "singlet", "shape": "pentagonal bipyramidal", "donors": {"phosphoryl O of H₂PO₄": 3, "H₂O": 4}, "the_ligands'_movable_protons_are_on": {"phosphoryl O": 4}, "free_energy_above_it_with_no_outer_waters_kJ_per_mol": {"ωB97M-V": 7.5, "PBE0-D3(BJ)": 12.9, "r²SCAN-D4": 5.1, "LC-ωPBE-D3(BJ)": 12.2}}], "B3LYP-D4_harmonic_wavenumbers_cm⁻¹": "31i 30 42 44 65 72 82 102 110 113 120 127 133 137 143 166 180 203 210 218 223 234 242 247 260 285 315 349 353 365 376 385 392 404 421 445 465 471 500 506 510 516 530 555 596 814 850 855 884 902 920 979 1017 1021 1029 1065 1135 1197 1267 1550 1565 1570 1586 2843 3061 3741 3742 3746 3747 3753 3758 3792 3820 3825 3838", "B3LYP-D4_atoms_Å": "Sc 0.000 0.000 0.000; O -1.194 0.675 1.481; P -1.700 2.027 2.007; O -0.754 3.146 1.690; O -1.991 1.912 3.567; O -3.167 2.250 1.493; O -1.232 0.506 -1.526; P -2.368 1.422 -1.958; O -3.484 1.654 -1.001; O -1.748 2.844 -2.329; O -3.004 0.825 -3.289; O 1.348 -0.680 -1.561; O -0.793 -1.998 0.264; O 0.953 1.931 0.099; O 1.604 -0.639 1.350; H -1.203 2.008 4.129; H -3.301 2.028 0.510; H -0.930 2.818 -2.856; H -2.366 0.521 -3.958; H 2.248 -1.021 -1.443; H 1.186 -0.598 -2.515; H -1.224 -2.268 1.092; H -0.371 -2.790 -0.108; H 1.178 2.395 -0.723; H 0.404 2.558 0.662; H 1.828 -1.575 1.475; H 2.433 -0.139 1.426", "forms_compared_with_outer_waters": {"about": "Each is from its own search, and as DFT left it. Their free energies are by ωB97M-V and the learned potential's vibrations, and are unsure by about 10 kJ/mol. ", "forms": [{"form": "[Sc(H₂PO₄)₂(H₂O)₄]⁺", "spin": "singlet", "shape": "octahedral", "donors": {"phosphoryl O of H₂PO₄": 2, "H₂O": 4}, "the_ligands'_movable_protons_are_on": {"phosphoryl O": 4}, "free_energy_kJ_per_mol": 0}, {"form": "[Sc(H₂PO₄)₂(H₂O)₅]⁺", "spin": "singlet", "shape": "capped trigonal prismatic", "donors": {"phosphoryl O of H₂PO₄": 2, "H₂O": 5}, "the_ligands'_movable_protons_are_on": {"phosphoryl O": 4}, "free_energy_kJ_per_mol": 10}, {"form": "[Sc(H₂PO₄)₂(H₂O)₆]⁺", "spin": "singlet", "shape": "dodecahedral", "donors": {"phosphoryl O of H₂PO₄": 2, "H₂O": 6}, "the_ligands'_movable_protons_are_on": {"phosphoryl O": 4}, "free_energy_kJ_per_mol": 20}]}, "its_clusters_with_outer_waters": [{"hydrogen_bonds_given_to_the_outer_waters": 10, "hydrogen_bonds_taken_from_them": 5, "ωB97M-V_charge_on_them_e": 0.64, "B3LYP-D4_bonds_to_the_centre_Å": {"phosphoryl O of H₂PO₄": [2.012, 2.05], "H₂O": [2.126, 2.145, 2.163, 2.227]}, "ωB97M-V_chemical_potential_less_that_with_no_outer_waters_kJ_per_mol": -58.9}], "the_first_cluster's_B3LYP-D4_atoms_Å": "Sc 0.000 0.000 0.000; O -1.102 0.908 1.471; P -1.471 2.327 1.901; O -0.401 3.321 1.496; O -1.755 2.368 3.446; O -2.884 2.713 1.329; O -0.986 0.937 -1.482; P -2.080 1.815 -2.054; O -3.261 2.048 -1.152; O -1.441 3.209 -2.443; O -2.553 1.152 -3.414; O 1.444 -0.771 -1.357; O -1.357 -1.606 -0.421; O 1.272 1.827 0.055; O 1.070 -1.046 1.561; H -0.930 2.226 4.028; H -3.028 2.480 0.350; H -0.449 3.134 -2.572; H -2.216 0.211 -3.502; H 2.251 -1.329 -1.192; H 1.425 -0.482 -2.304; H -2.314 -1.351 -0.292; H -1.199 -2.538 -0.087; H 1.389 2.174 -0.864; H 0.748 2.519 0.546; H 1.393 -1.975 1.414; H 1.847 -0.510 1.861; O -0.747 -4.027 0.451; H 0.228 -3.957 0.590; H -0.864 -4.719 -0.217; O 1.175 2.650 -2.592; H 1.159 1.812 -3.113; H 1.810 3.232 -3.037; O -1.434 -1.253 -3.382; H -1.394 -1.495 -2.433; H -1.789 -2.026 -3.847; O -3.815 -0.572 -0.116; H -3.720 0.343 -0.461; H -4.531 -0.965 -0.637; O 5.093 -0.753 0.784; H 4.435 -0.141 1.194; H 5.723 -0.179 0.321; O 0.401 2.071 4.865; H 1.015 2.640 4.333; H 0.745 1.168 4.779; O 1.907 -3.526 0.970; H 2.579 -3.242 0.300; H 2.386 -4.039 1.639; O 0.965 0.153 -3.829; H 1.461 -0.130 -4.612; H 0.107 -0.327 -3.859; O 3.554 -2.296 -0.786; H 4.199 -1.745 -0.262; H 4.057 -2.703 -1.508; O 3.076 0.749 1.889; H 2.590 1.308 1.242; H 3.180 1.288 2.687; O -0.810 5.548 -0.054; H -0.788 6.296 0.560; H -0.691 4.754 0.519; O 1.682 3.802 3.212; H 0.973 3.674 2.536; H 2.505 3.553 2.766"}], "run_times": ["a search by a learned potential (OrbMol-v2, with a cheap continuum), with single points and forces by B3LYP-D4 in C-PCM water in PySCF, 2 runs (29 to 33 atoms): 876 to 2,097 s each on 16 vCPUs (AMD EPYC).", "relaxation of the likeliest forms by B3LYP-D4 in C-PCM water, in PySCF, 2 runs (29 to 33 atoms): 960 to 1,115 s each on 16 vCPUs (AMD EPYC, Intel Xeon).", "a search by a learned potential (OrbMol-v2, with a cheap continuum), with single points by B3LYP-D4 in C-PCM water in PySCF, 2 runs (3 to 7 atoms): 18 to 44 s each on 8 vCPUs (AMD EPYC).", "relaxation of the likeliest forms by B3LYP-D4 in C-PCM water, in PySCF, 2 runs (3 to 7 atoms): 17 to 50 s each on 4 vCPUs (AMD EPYC).", "vibrations by B3LYP-D4 in C-PCM water, in PySCF, 2 runs (3 to 7 atoms): 5 to 67 s each on 4 vCPUs (AMD EPYC).", "def2-TZVPD single points in PySCF, in four functionals in SMD water, and in ωB97M-V also in C-PCM and a vacuum, 4 runs (3 to 23 atoms): 11 to 732 s each on 4 vCPUs (AMD EPYC).", "def2-TZVPD single points in PySCF, in four functionals in SMD water, and in ωB97M-V also in C-PCM and a vacuum, 7 runs (26 to 30 atoms): 543 to 1,640 s each on 8 vCPUs (AMD EPYC, Intel Xeon).", "vibrations by B3LYP-D4 in C-PCM water, in PySCF, 5 runs (23 to 29 atoms): 790 to 1,942 s each on 16 vCPUs (AMD EPYC).", "a search for forms with more bound waters by a learned potential (OrbMol-v2, with a cheap continuum), with single points by B3LYP-D4 in C-PCM water in PySCF (29 atoms): 81 s on 8 vCPUs (AMD EPYC).", "a search of outer waters by a learned potential (OrbMol-v2, with a cheap continuum), 10 runs (43 to 69 atoms): 651 to 2,200 s each on 32 vCPUs (AMD EPYC, Intel Xeon).", "relaxation with outer waters by B3LYP-D4 in C-PCM water, in PySCF, 4 runs (43 to 59 atoms): 320 to 1,259 s each on 16 vCPUs (AMD EPYC, Intel Xeon).", "def2-TZVPD single points in PySCF, in three functionals in SMD water, 5 runs (59 to 65 atoms): 1,081 to 1,721 s each on 32 vCPUs (AMD EPYC, Intel Xeon).", "relaxation with outer waters by B3LYP-D4 in C-PCM water, in PySCF, 6 runs (62 to 69 atoms): 809 to 4,174 s each on 32 vCPUs (AMD EPYC, Intel Xeon).", "vibrations with outer waters by B3LYP-D4 in C-PCM water, in PySCF, 10 runs (43 to 63 atoms): 1,238 to 6,503 s each on 32 vCPUs (AMD EPYC).", "def2-TZVPD single points in PySCF, in three functionals in SMD water, 3 runs (43 atoms): 411 to 801 s each on 16 vCPUs (AMD EPYC).", "vibrations by B3LYP-D4 in C-PCM water, in PySCF (30 atoms): 1,181 s on 32 vCPUs (AMD EPYC).", "a search for forms with more bound waters by a learned potential (OrbMol-v2, with a cheap continuum), with single points by B3LYP-D4 in C-PCM water in PySCF (33 atoms): 115 s on 16 vCPUs (AMD EPYC).", "def2-TZVPD single points in PySCF, in three functionals in SMD water, 2 runs (66 to 69 atoms): 940 to 1,222 s each on 60 vCPUs (Intel Xeon)."]}